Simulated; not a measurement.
{"formula": "C10H20Br2GeS4", "space_group": "P2/c", "property": "relaxed structure and formation energy", "method": {"name": "r²SCAN+rVV10", "program": "dft", "known_error": "On molecular and organic crystals with hydrogen in our tests, none with a Hubbard U, it put 14 formation energies 0.1 eV per atom below their measured enthalpies, and made volumes 5% too small, on average. Its competing phases and elements may have used one too. Put on one zero, their energies agreed within 0.13 meV per atom in nine of ten, but about one magnetic run in fifty ended in another state."}, "notes": ["The hull is built from a list of measured and predicted phases of these elements, in the same method. Most of those were relaxed by a learned potential and then loosely by DFT, which in a few left the potential's cell as it was.", "The formation energy leaves out zero-point energy, which matters with so much hydrogen.", "An organic compound can lie far above the hull and still keep, since its bonds change only over high barriers.", "The groups are judged by their atoms' distances, and leave out bonds to metals.", "A label such as C1 counts that element's sites, in the structure's order.", "Our list of phases has no other structure of this formula, so none was compared.", "The gap in r²SCAN+rVV10 is typically 20 to 30% too narrow, by our tests."], "values": {"formation_energy_eV_per_atom": -0.164, "energy_above_hull_meV_per_atom": 71, "cohesive_energy_eV_per_atom": 4.03, "band_gap_eV": 2.94, "gap_is_direct": false, "least_direct_gap_eV": 3.27, "density_g_per_cm3": 2.0, "volume_Å3_per_atom": 11.21, "magnetic_order": "none", "covalent_groups_of_non_metals_per_formula_unit": {"C10H20S4": 1}, "dimensions_of_bonding": 1, "is_polar": false, "nearest_neighbours_Å": {"C–H": 1.09, "C–S": 1.81, "Ge–Br": 2.48}, "neighbours": {"Ge": "2 Br at 2.48 Å (99° apart) and 2 S at 2.74 Å [GeBr₂S₂, all to one side, with angles of 86, 89, 99 and 172°]", "C1": "2 H at 1.09 Å (107° apart) and 2 C at 1.52 and 1.53 Å (C–C–C 112°)", "C2, C3, C4 and C5": "2 H at 1.09 Å (107 to 108° apart), 1 C at 1.52 to 1.53 Å and 1 S at 1.81 to 1.82 Å (C–C–S 110 to 115°)", "H1, H2, H3, H4, H5, H6, H7, H8, H9 and H10": "1 C at 1.09 Å", "S1": "2 C at 1.81 and 1.82 Å (100° apart) and 1 Ge at 2.74 Å", "S2": "2 C at 1.81 Å (101° apart)", "Br": "1 Ge at 2.48 Å"}, "lowest_mixture_of_other_formulas": [{"formula": "CH4", "space_group": "I-43m", "share_of_atoms": 0.676, "formation_energy_eV_per_atom": -0.258, "structure_is_from": "the Materials Project"}, {"formula": "C", "share_of_atoms": 0.135}, {"formula": "S", "share_of_atoms": 0.081}, {"formula": "GeBr4", "space_group": "Pa-3", "share_of_atoms": 0.068, "formation_energy_eV_per_atom": -0.67, "structure_is_from": "the Materials Project"}, {"formula": "GeS2", "space_group": "I-42d", "share_of_atoms": 0.041, "formation_energy_eV_per_atom": -0.399, "structure_is_from": "the Materials Project"}], "energy_above_that_mixture_meV_per_atom": 71}, "structure": {"cell": {"a": 10.155, "b": 4.882, "c": 18.082, "beta": 112.23}, "sites": [["Ge", "2e", 0, 0.2215, 0.25], ["C", "4g", 0.21, 0.1214, 0.4898], ["C", "4g", 0.2109, 0.0887, 0.0525], ["C", "4g", 0.2642, 0.0019, 0.4291], ["C", "4g", 0.3561, 0.0622, 0.3036], ["C", "4g", 0.5057, 0.0339, 0.8537], ["H", "4g", 0.1008, 0.1951, 0.4599], ["H", "4g", 0.1381, 0.2574, 0.0247], ["H", "4g", 0.1957, 0.1644, 0.8952], ["H", "4g", 0.1754, 0.0056, 0.5966], ["H", "4g", 0.2879, 0.1142, 0.7774], ["H", "4g", 0.2744, 0.2993, 0.5187], ["H", "4g", 0.3712, 0.0803, 0.9597], ["H", "4g", 0.355, 0.197, 0.255], ["H", "4g", 0.4516, 0.1505, 0.6839], ["H", "4g", 0.505, 0.1724, 0.901], ["S", "4g", 0.2733, 0.2615, 0.3594], ["S", "4g", 0.3803, 0.2577, 0.104], ["Br", "4g", 0.0745, 0.4487, 0.6686]], "relaxed_in": "r²SCAN+rVV10", "before_relaxation": {"source": "a measured one from the Crystallography Open Database", "space_group": "P2/c", "cell": {"a": 10.241, "b": 4.859, "c": 18.501, "beta": 110.24}, "sites": [["Ge", "2e", 0, 0.183, 0.25], ["C", "4g", 0.2281, 0.166, 0.493], ["C", "4g", 0.2295, 0.021, 0.0606], ["C", "4g", 0.2547, 0.0055, 0.4294], ["C", "4g", 0.3485, 0.0147, 0.3033], ["C", "4g", 0.4921, 0.0877, 0.8521], ["H", "4g", 0.1366, 0.2586, 0.4719], ["H", "4g", 0.1544, 0.1593, 0.0414], ["H", "4g", 0.1783, 0.1283, 0.907], ["H", "4g", 0.2087, 0.0926, 0.5997], ["H", "4g", 0.2877, 0.1464, 0.7829], ["H", "4g", 0.3002, 0.3099, 0.5121], ["H", "4g", 0.3428, 0.0987, 0.951], ["H", "4g", 0.3564, 0.1173, 0.2588], ["H", "4g", 0.4684, 0.1993, 0.6801], ["H", "4g", 0.4845, 0.2065, 0.894], ["S", "4g", 0.2658, 0.2357, 0.3542], ["S", "4g", 0.3934, 0.1996, 0.1067], ["Br", "4g", 0.0741, 0.4911, 0.6696]]}}, "measured": ["Measured at 120 K: a = 10.241 Å, b = 4.859 Å, c = 18.501 Å and β = 110.24° (Cheng et al., Chemical communications (Cambridge, England), 2008; COD 7103495). The relaxed volume is 3.9% smaller. In the measured cell, the relaxed fractional coordinates put the farthest atom 0.56 Å from its measured place."], "notes_on_the_results": {"notes": ["DFT reaches this structure both by itself and after a learned potential has taken the relaxation's first steps. No distortion of lower symmetry was looked for, except any that an order of spins or orbitals brings, so the crystal may be unstable against one.", "The strongest bonds, judged by their lengths, form chains, and the shortest contact between those is H–H at 2.22 Å. Between atoms other than H it is C–S at 3.64 Å.", "The formation energy is relative to diamond Ge, graphite, H₂ molecules, orthorhombic S₈ and solid Br₂.", "No moments survive from a start with parallel spins.", "The band gap is indirect, from the zone-boundary point k = (0.5, 0.5, 0) to Γ. The least direct gap lies at Γ. Here k is in the reciprocal axes of the conventional cell."]}, "run_times": {"relaxation_and_ground_state": ["The learned potential PET-MAD, first guess at the structure, which DFT may not use (74 atoms): 23 s on 4 vCPUs (Intel Xeon).", "r²SCAN+rVV10 single point, 2 runs (74 atoms, 15 k-points, spin-polarised): 18 to 20 s each on 16 vCPUs (AMD EPYC).", "r²SCAN+rVV10 relaxation, 3 runs (74 atoms): from 25 s (48 k-points, 2 steps) to 49 s (15 k-points, 15 steps) on 16 vCPUs (AMD EPYC), summing to 1.9 min.", "r²SCAN+rVV10 single point with band energies, 3 runs (74 atoms, 12 k-points): from 18 s (bands at 17 k-points) to 34 s (bands at 61 k-points) on 16 vCPUs (AMD EPYC), summing to 78 s.", "Together these used 62 vCPU-minutes."]}}